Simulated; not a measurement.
{"formula": "LaPd2As2", "space_group": "I4/mmm", "property": "relaxed structure and ground state", "method": {"name": "rev-vdW-DF2", "program": "VASP 6.6.1", "in_general": "The crystal is relaxed with density functional theory in VASP, a plane-wave PAW code, using rev-vdW-DF2, a nonlocal van der Waals functional, with spin. DFT starts from a learned potential's guess (PET-MAD or PET-OMat) where that lies near the starting structure, and from the starting structure too where the guess goes far. A few collinear magnetic orders are tried wherever a moment survives, and the relaxation keeps the starting symmetry unless such an order lowers it. All this is at 0 K, for perfectly ordered crystals, without zero-point energy, spin–orbit coupling or a Hubbard U. VASP gives the energies, forces and stresses, and our own optimiser moves the atoms and the cell, with the stress corrected for the finite cutoff."}, "structure": {"cell": {"a": 4.33, "c": 10.417}, "sites": [["La", "2a", 0, 0, 0], ["Pd", "4d", 0, 0.5, 0.25], ["As", "4e", 0, 0, 0.3791]], "relaxed_in": "rev-vdW-DF2", "starting_structure": "a calculated one from the Materials Project", "before_relaxation": {"space_group": "I4/mmm", "cell": {"a": 4.33, "c": 10.443}, "sites": [["La", "2a", 0, 0, 0], ["Pd", "4d", 0, 0.5, 0.25], ["As", "4e", 0, 0, 0.3796]]}}, "values": {"volume_Å3_per_atom": 19.53, "density_g_per_cm3": 8.53, "formation_energy_eV_per_atom": -0.909, "band_gap_eV": 0.0, "magnetic_order": "none"}, "notes_on_the_results": {"notes": ["Relaxed LaPd₂As₂: space group I4/mmm, 5 atoms in the primitive cell, 19.53 Å³ per atom, 8.53 g/cm³", "Neighbours: La has 8 As at 3.31 Å and 8 Pd at 3.39 Å [2 more As at 3.95 Å]. Pd has 4 As at 2.55 Å, 4 Pd at 3.06 Å and 4 La at 3.39 Å [PdAs₄ tetrahedron, angles 106 to 116°]. As has 1 As at 2.52 Å, 4 Pd at 2.55 Å and 4 La at 3.31 Å.", "Formation energy: −0.909 eV per atom, from double hcp La (space group P6_3/mmc), fcc Pd (space group Fm-3m, ferromagnetic in rev-vdW-DF2, unlike the real metal) and grey As (space group R-3m).", "Magnetism: no moments. No lower state came from starting with parallel spins.", "Band gap (rev-vdW-DF2): none, so it is a metal. The density of states at the Fermi level, averaged over about 0.1 eV, is 0.32 per eV per atom."]}, "run_times": {"this_calculation": ["VASP, rev-vdW-DF2 single point, 4 runs (5 atoms): from 28 s (243 k-points, light settings) to 53 s (75 k-points, spin-polarised, light settings) on 16 vCPUs, summing to 2.9 min.", "The learned potential PET-OMat, finite-difference Hessian to precondition DFT's relaxation (5 atoms): 11 s on 4 vCPUs (AMD EPYC).", "VASP, rev-vdW-DF2 relaxation (5 atoms, 200 k-points, 3 steps): 83 s on 16 vCPUs (Intel Xeon).", "VASP, rev-vdW-DF2 single point with band energies (5 atoms, 512 k-points, bands at 128 k-points): 96 s on 16 vCPUs (AMD EPYC).", "Together these used 94 vCPU-minutes."]}}